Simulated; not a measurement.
{"formula": "In2SnAs3", "space_group": "Imm2", "property": "Bader charges", "method": {"name": "r²SCAN+rVV10, with Bader's analysis of the density", "program": "our DFT code", "known_error": "In our tests on over 100 crystals, our DFT code's and VASP's mean charges of an element differed by 0.01 e in the median, and by about 0.3 e at most, in perchlorates, where our DFT code's match a calculation with all the electrons."}, "notes": ["Sites are numbered by element in the order of the structure's list, and are given only where an element's atoms differ by 0.05 e or more.", "A Bader charge is not an oxidation state: in a salt it's usually smaller, and in an alloy it also counts how the atoms share the space.", "Our own script averages the atoms' charges, and gives any maximum of the density on a bond between two like atoms of a non-metal or metalloid to those atoms.", "Electrons between the atoms, as in an electride, count as an atom's unless the density has a maximum there.", "The values leave out spin–orbit coupling."], "values": {"mean_charges_e": {"In": 0.8, "Sn": 0.71, "As": -0.77}, "charges_of_unlike_sites_e": {"As1": -0.73, "As2": -0.79}, "mean_basin_volumes_Å3": {"In": 24.3, "Sn": 26.2, "As": 32.0}}, "structure": {"cell": {"a": 4.795, "b": 12.655, "c": 5.628}, "sites": [["In", "4d", 0, 0.3348, 0], ["Sn", "2a", 0, 0, 0.0156], ["As", "2b", 0, 0.5, 0.7109], ["As", "4d", 0, 0.1647, 0.7245]], "relaxed_in": "r²SCAN+rVV10", "starting_structure": "a calculated one from the Alexandria database"}, "ground_state": {"method": "r²SCAN+rVV10", "program": "our DFT code", "energy_above_hull_meV_per_atom": 96, "magnetic_order": "none"}, "run_times": {"this_property": ["Our DFT code, r²SCAN+rVV10 single point with Bader charges (6 atoms, 576 k-points): 37 s on 4 vCPUs (AMD EPYC)."]}}